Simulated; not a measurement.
{"formula": "InGaHfF6", "space_group": "C2", "property": "piezoelectric response", "method": {"name": "r²SCAN, from the Berry phases and stresses of strained cells, the Born charges and the vibrations at Γ, at 0 K", "program": "dft", "known_error": "In our tests of r²SCAN on three crystals like wurtzite, d₃₃ was 2 to 20% from the measured one, and a soft crystal's coefficients, or those whose electrons' and atoms' parts largely cancel, can be much further off."}, "notes": ["The values leave out spin–orbit coupling.", "The remaining notes are on the crystal's structure and ground state.", "The gap of a halide in r²SCAN is typically 25 to 35% too narrow, by our tests."], "caution": "The crystal's structure or ground state is in some doubt; see the notes after the results.", "structure": {"cell": {"a": 6.009, "b": 11.808, "c": 5.027, "beta": 87.19}, "sites": [["In", "2a", 0, 0, 0], ["Ga", "2b", 0, 0.348, 0.5], ["Hf", "2b", 0, 0.6941, 0.5], ["F", "4c", 0.1229, 0.5785, 0.2514], ["F", "4c", 0.1261, 0.8201, 0.2625], ["F", "4c", 0.2034, 0.2063, 0.3262]], "relaxed_in": "r²SCAN", "starting_structure": "a calculated one from the Alexandria database"}, "values": {"largest_longitudinal_e_C_per_m2": null, "largest_longitudinal_d_pC_per_N": null, "largest_shear_d_pC_per_N": null, "size_of_hydrostatic_d_pC_per_N": null, "largest_longitudinal_g_mV_m_per_N": null, "largest_thickness_coupling_k2_percent": null, "largest_shear_thickness_coupling_k2_percent": null, "largest_clamped_film_e31f_C_per_m2": null, "largest_harvesting_figure_GPa": null, "e_C_per_m2": null, "d_pC_per_N": null}, "ground_state": {"method": "r²SCAN", "program": "dft", "energy_above_hull_meV_per_atom": 167, "magnetic_order": "none"}, "notes_on_the_results": {"notes": ["No reliable coefficients were found. A vibration at Γ is imaginary, at 57i cm⁻¹, so in r²SCAN the crystal would distort, unless zero-point motion or heat holds it. The response to a strain is given only at a minimum. That vibration's kinetic energy is 83% F and 13% Ga. Moving the atoms along the vibration at 57i cm⁻¹ would lower the space group to P1.", "The remaining notes are on the crystal's structure and ground state.", "The crystal's relaxation moved far from the starting structure."]}, "run_times": {"this_property": ["r²SCAN DFPT Γ-point phonons, permittivity and Born charges with their ground state (9 atoms, 48 k-points, further k-points of its own for the field's response): 13 s on 16 vCPUs (AMD EPYC)."]}}